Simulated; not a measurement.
{"formula": "LiAlO2", "space_group": "R-3m", "property": "band gap under pressure", "method": {"name": "r²SCAN, from cells of slightly less and more volume with the shape and atoms relaxed, at 0 K", "program": "dft", "known_error": "In our tests of r²SCAN on nine mostly stiff crystals without moments, the gap's dE/d ln V was on average 1.0 eV from the measured one and its dE/dP 7 meV per GPa, though a soft crystal's error per GPa can be many times that."}, "notes": ["The remaining notes are on the crystal's structure and ground state.", "The measured crystal that matches it was made under high pressure, and may be only metastable at normal pressure.", "The gap in r²SCAN is typically 20 to 30% too narrow, by our tests."], "structure": {"cell": {"a": 2.797, "c": 14.162}, "sites": [["Li", "3a", 0, 0, 0], ["Al", "3b", 0, 0, 0.5], ["O", "6c", 0, 0, 0.2385]], "relaxed_in": "r²SCAN", "starting_structure": "a measured one from the Crystallography Open Database"}, "values": {"gap_slope_with_pressure_meV_per_GPa": 70.5, "gap_slope_with_log_volume_eV": -10.6, "least_direct_gap_slope_with_log_volume_eV": -11.0, "hydrostatic_bulk_modulus_GPa": 150}, "ground_state": {"method": "r²SCAN", "program": "dft", "energy_above_hull_meV_per_atom": 0, "band_gap_eV": 7.47, "magnetic_order": "none"}, "notes_on_the_results": {"notes": ["With 2% less and more volume (steps of 0.02 in ln V), and the shape and atoms relaxed, the pressure changes by +3.12 and −2.88 GPa, which is a bulk modulus of 150 GPa. Each 1% of volume changes a by 0.26% and c by 0.49%.", "The r²SCAN gap changes by +212 meV when squeezed and by −211 meV when stretched, so dE/d ln V is −10.58 eV and dE/dP is 70.5 meV per GPa.", "The least direct gap changes by +221 meV when squeezed and by −218 meV when stretched, so its dE/d ln V is −10.98 eV and its dE/dP is 73.2 meV per GPa."]}, "run_times": {"this_property": ["r²SCAN relaxation in a fixed cell, 5 runs (4 atoms, 1,323 k-points): from 6 s (1 step) to 9 s (3 steps) on 4 vCPUs (AMD EPYC), summing to 37 s.", "r²SCAN single point with band energies, 3 runs (4 atoms, 256 k-points): from 4 s (bands at 82 k-points) to 5 s (bands at 70 k-points) on 4 vCPUs (AMD EPYC), summing to 14 s.", "Together these used 3.4 vCPU-minutes."]}}